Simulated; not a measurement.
{"material": "Si₀.₀₆₂₅Ge₀.₉₃₇₅/In₀.₅Al₀.₅P on Ge(110)", "family": "junctions between semiconductors of different families", "design": {"substrate": "Ge", "face": "110", "first": "Si0.0625Ge0.9375", "second": "In0.5Al0.5P"}, "junction": "Si₀.₀₆₂₅Ge₀.₉₃₇₅/In₀.₅Al₀.₅P on Ge(110)", "substrate": "Ge", "face": "110", "method": "VASP 6.6.1. Each layer is strained to the substrate's lattice and relaxed in r²SCAN+rVV10. Its band edges are HSE06's, plus the shift that spin–orbit coupling gives the valence edge in r²SCAN. A superlattice of the two, relaxed in r²SCAN, lines them up. An alloy's conduction edge is the centre of its lowest unfolded valley. In both layers, high levels have a lower weight in that centre, which falls to nothing between 1.2 and 1.6 eV above the mean energy of the lower half of the valley's weight. In both layers, the small cell gives only each valley's mean over its equivalent points, which is split as the same strain splits it in the parent crystals, by their HSE06 runs. A parent with no gap, or with no run under this sign of strain, takes a similar crystal's splitting. In group IV, X keeps the small cell's own splitting. An alloy's valence edge comes from the centre of its cell's three top levels, split again by the standard three-band formula, with its parents' calculated splitting under this strain and the cell's own strength of spin–orbit coupling.", "check_against_measurements": {"summary": "Against 14 measured junctions between families, the barrier for holes missed by 0.38 eV on average and by up to 0.75. Ten have germanium or its tin alloy as one side, six of them from one laboratory, and all ten steps came out too large in size. Only two join a III–V to a II–VI, and both came out about 0.2 eV too small. The other two, with silicon and copper chloride, came out 0.6 eV too small, and silicon-rich layers were left out of these rules after that was seen. Ten were measured on (001), where the offset depends on the interface's make-up, and all were calculated on (110). Barriers for electrons missed by 0.34 on average, their changes were no better than predicting none, and the gaps weren't scored.", "properties": {"barrier for holes": {"bar": "missed, with values 0.38 eV off on average against a bar of 0.34, though its error in a change is 0.17 where predicting no change has 0.49", "least_change_taken_as_resolved": "0.65 eV"}}, "failed": {"barrier for electrons": "an error in a change of 0.34 eV, against a bar of 0.17 and 0.33 for predicting no change"}}, "limits": "The atoms are at rest and the interfaces abrupt. Each layer is taken as coherent and uniform, whether or not it could be grown so. This method's gaps are mostly too small, by up to about 0.3 eV in cubic III–V compounds, 0.5 in cubic II–VI ones and 0.9 in ZnO, so it can close a narrow gap that is really open. Real interfaces between families mix and dope each other, which is left out. Against the centre of the top levels in cells of 256 atoms, in r²SCAN without spin–orbit coupling, an alloy's valence edge was mostly within 0.04 eV, but up to 0.12 too low in alloys of very unlike anions, whose highest, partly localised level lay up to 0.18 above it. The small cell also mixes the valleys, so the conduction edge can lie 0.3 eV or more above the cell's lowest level, and is then uncertain by about 0.1. The check against measurements was made without the lower weight of high levels or the parents' splitting of the valleys, so it doesn't test those steps.", "definition": "A barrier is the step in energy that a carrier meets in passing from the first layer into the second, as the mean of the superlattice's two interfaces. For electrons it is the second layer's conduction edge less the first's, and for holes the first layer's valence edge less the second's.", "barriers_eV": {"HSE06": {"electrons": 0.205, "holes": 1.224}, "HSE06 with spin–orbit coupling": {"electrons": 0.205, "holes": 1.287}}, "alignment_as_calculated": "of type I, with both carriers in the first layer, though its smaller barrier is near enough to zero for the method's error to change the type", "first_layer": {"material": "Si0.0625Ge0.9375", "cell": "one special quasirandom structure of 32 atoms", "unstrained_a_by_Vegards_law_A": 5.637, "mean_strain_in_plane_percent": 0.23, "strain_along_growth_axis_percent": -0.13, "mean_tensile_stress_in_plane_GPa": 0.5, "mean_bond_lengths_A": {"Ge–Ge": 2.448, "Si–Ge": 2.41}, "band_gap_eV": {"HSE06": 0.828, "HSE06 with spin–orbit coupling": 0.745}, "HSE06_valleys_above_conduction_edge_eV": {"L": [0.0, 0.0, 0.03, 0.03], "Δ": [0.19, 0.19, 0.2], "Γ": [0.2], "X": [0.38, 0.35, 0.34]}, "splitting_of_top_two_valence_bands_from_its_parents_under_this_strain_eV": 0.018, "small_cells_own_highest_level_above_the_valence_edge_eV": 0.002, "structure_before_relaxing": {"cell_A": [[7.99, 0.0, 0.0], [0.0, 11.3, 0.0], [0.0, 0.0, 7.961]], "symbols": ["Ge", "Si", "Ge", "Ge", "Ge", "Ge", "Ge", "Ge", "Ge", "Ge", "Ge", "Ge", "Ge", "Ge", "Ge", "Si", "Ge", "Ge", "Ge", "Ge", "Ge", "Ge", "Ge", "Ge", "Ge", "Ge", "Ge", "Ge", "Ge", "Ge", "Ge", "Ge"], "positions_A": [[0.0, 0.0, 0.995], [0.0, 1.412, 2.985], [1.998, 2.825, 2.985], [1.998, 4.238, 0.995], [0.0, 0.0, 4.976], [0.0, 1.412, 6.966], [1.998, 2.825, 6.966], [1.998, 4.238, 4.976], [0.0, 5.65, 0.995], [0.0, 7.062, 2.985], [1.998, 8.475, 2.985], [1.998, 9.888, 0.995], [0.0, 5.65, 4.976], [0.0, 7.062, 6.966], [1.998, 8.475, 6.966], [1.998, 9.888, 4.976], [3.995, 0.0, 0.995], [3.995, 1.412, 2.985], [5.993, 2.825, 2.985], [5.993, 4.238, 0.995], [3.995, 0.0, 4.976], [3.995, 1.412, 6.966], [5.993, 2.825, 6.966], [5.993, 4.238, 4.976], [3.995, 5.65, 0.995], [3.995, 7.062, 2.985], [5.993, 8.475, 2.985], [5.993, 9.888, 0.995], [3.995, 5.65, 4.976], [3.995, 7.062, 6.966], [5.993, 8.475, 6.966], [5.993, 9.888, 4.976]]}, "structure_after_relaxing": {"cell_A": [[7.99, 0.0, 0.0], [0.0, 11.3, 0.0], [0.0, 0.0, 7.962]], "symbols": ["Ge", "Si", "Ge", "Ge", "Ge", "Ge", "Ge", "Ge", "Ge", "Ge", "Ge", "Ge", "Ge", "Ge", "Ge", "Si", "Ge", "Ge", "Ge", "Ge", "Ge", "Ge", "Ge", "Ge", "Ge", "Ge", "Ge", "Ge", "Ge", "Ge", "Ge", "Ge"], "positions_A": [[0.001, 0.022, 1.023], [0.004, 1.407, 2.99], [1.97, 2.801, 2.986], [1.993, 4.232, 1.0], [0.028, -0.001, 4.949], [0.005, 1.407, 6.962], [1.997, 2.824, 6.967], [1.993, 4.232, 4.972], [0.005, 5.656, 0.995], [0.005, 7.07, 2.99], [1.998, 8.497, 3.013], [1.993, 9.895, 0.999], [-0.0, 5.649, 4.976], [0.005, 7.071, 6.962], [1.993, 8.503, 6.939], [1.994, 9.895, 4.971], [3.995, -0.002, 0.996], [3.99, 1.407, 2.99], [6.02, 2.794, 2.99], [5.997, 4.232, 1.0], [3.968, -0.024, 4.975], [3.991, 1.407, 6.962], [5.993, 2.817, 6.962], [5.997, 4.232, 4.972], [3.99, 5.648, 1.0], [3.99, 7.07, 2.99], [5.993, 8.473, 2.986], [5.998, 9.895, 0.999], [3.995, 5.642, 4.972], [3.991, 7.07, 6.962], [5.997, 8.48, 6.966], [5.997, 9.895, 4.972]]}}, "second_layer": {"material": "In0.5Al0.5P", "cell": "one special quasirandom structure of 32 atoms", "unstrained_a_by_Vegards_law_A": 5.674, "mean_strain_in_plane_percent": -0.42, "strain_along_growth_axis_percent": 0.05, "mean_tensile_stress_in_plane_GPa": -0.5, "mean_bond_lengths_A": {"Al–P": 2.375, "In–P": 2.532}, "band_gap_eV": {"HSE06": 2.258, "HSE06 with spin–orbit coupling": 2.237}, "HSE06_valleys_above_conduction_edge_eV": {"X": [0.03, 0.03, 0.0], "Δ": [0.14, 0.14, 0.11], "Γ": [0.38], "L": [0.57, 0.57, 0.5, 0.5]}, "splitting_of_top_two_valence_bands_from_its_parents_under_this_strain_eV": 0.028, "small_cells_own_highest_level_above_the_valence_edge_eV": 0.026, "structure_before_relaxing": {"cell_A": [[7.99, 0.0, 0.0], [0.0, 11.3, 0.0], [0.0, 0.0, 8.045]], "symbols": ["In", "P", "In", "P", "Al", "P", "In", "P", "In", "P", "In", "P", "In", "P", "Al", "P", "Al", "P", "In", "P", "Al", "P", "Al", "P", "In", "P", "Al", "P", "Al", "P", "Al", "P"], "positions_A": [[0.0, 0.0, 1.006], [0.0, 1.412, 3.017], [1.998, 2.825, 3.017], [1.998, 4.238, 1.006], [0.0, 0.0, 5.028], [0.0, 1.412, 7.039], [1.998, 2.825, 7.039], [1.998, 4.238, 5.028], [0.0, 5.65, 1.006], [0.0, 7.062, 3.017], [1.998, 8.475, 3.017], [1.998, 9.888, 1.006], [0.0, 5.65, 5.028], [0.0, 7.062, 7.039], [1.998, 8.475, 7.039], [1.998, 9.888, 5.028], [3.995, 0.0, 1.006], [3.995, 1.412, 3.017], [5.993, 2.825, 3.017], [5.993, 4.238, 1.006], [3.995, 0.0, 5.028], [3.995, 1.412, 7.039], [5.993, 2.825, 7.039], [5.993, 4.238, 5.028], [3.995, 5.65, 1.006], [3.995, 7.062, 3.017], [5.993, 8.475, 3.017], [5.993, 9.888, 1.006], [3.995, 5.65, 5.028], [3.995, 7.062, 7.039], [5.993, 8.475, 7.039], [5.993, 9.888, 5.028]]}, "structure_after_relaxing": {"cell_A": [[7.99, 0.0, 0.0], [0.0, 11.3, 0.0], [0.0, 0.0, 8.029]], "symbols": ["In", "P", "In", "P", "Al", "P", "In", "P", "In", "P", "In", "P", "In", "P", "Al", "P", "Al", "P", "In", "P", "Al", "P", "Al", "P", "In", "P", "Al", "P", "Al", "P", "Al", "P"], "positions_A": [[-0.037, -0.051, 0.966], [0.001, 1.291, 3.117], [2.035, 2.772, 3.049], [1.996, 4.235, 1.006], [-0.033, -0.045, 5.05], [-0.107, 1.407, 6.909], [2.034, 2.773, 6.99], [2.103, 4.351, 5.019], [-0.038, 5.707, 0.966], [-0.106, 7.18, 3.009], [2.035, 8.534, 3.048], [2.104, 9.886, 0.896], [-0.037, 5.707, 5.053], [0.001, 7.293, 7.024], [2.031, 8.535, 6.993], [1.998, 9.998, 5.133], [4.028, -0.057, 0.971], [3.997, 1.179, 3.01], [5.957, 2.774, 3.048], [5.991, 4.12, 0.897], [4.027, -0.051, 5.048], [4.109, 1.294, 7.023], [5.96, 2.773, 6.994], [5.879, 4.235, 5.133], [4.03, 5.708, 0.967], [4.109, 7.064, 3.118], [5.96, 8.523, 3.043], [5.879, 9.773, 1.003], [4.027, 5.703, 5.05], [3.997, 7.176, 6.91], [5.962, 8.529, 6.994], [5.991, 9.885, 5.02]]}}, "superlattice_before_relaxing": {"cell_A": [[7.99, 0.0, 0.0], [0.0, 11.3, 0.0], [0.0, 0.0, 31.98]], "symbols": ["Ge", "Si", "Ge", "Ge", "Ge", "Ge", "Ge", "Ge", "Ge", "Ge", "Ge", "Ge", "Ge", "Ge", "Ge", "Si", "Ge", "Ge", "Ge", "Ge", "Ge", "Ge", "Ge", "Ge", "Ge", "Ge", "Ge", "Ge", "Ge", "Ge", "Ge", "Ge", "Ge", "Si", "Ge", "Ge", "Ge", "Ge", "Ge", "Ge", "Ge", "Ge", "Ge", "Ge", "Ge", "Ge", "Ge", "Si", "Ge", "Ge", "Ge", "Ge", "Ge", "Ge", "Ge", "Ge", "Ge", "Ge", "Ge", "Ge", "Ge", "Ge", "Ge", "Ge", "In", "P", "In", "P", "Al", "P", "In", "P", "In", "P", "In", "P", "In", "P", "Al", "P", "Al", "P", "In", "P", "Al", "P", "Al", "P", "In", "P", "Al", "P", "Al", "P", "Al", "P", "In", "P", "In", "P", "Al", "P", "In", "P", "In", "P", "In", "P", "In", "P", "Al", "P", "Al", "P", "In", "P", "Al", "P", "Al", "P", "In", "P", "Al", "P", "Al", "P", "Al", "P"], "positions_A": [[0.001, 0.022, 1.023], [0.004, 1.407, 2.99], [1.97, 2.801, 2.986], [1.993, 4.232, 1.0], [0.028, 11.299, 4.949], [0.005, 1.407, 6.962], [1.997, 2.824, 6.967], [1.993, 4.232, 4.972], [0.005, 5.656, 0.995], [0.005, 7.07, 2.99], [1.998, 8.497, 3.013], [1.993, 9.895, 0.999], [7.99, 5.649, 4.976], [0.005, 7.071, 6.962], [1.993, 8.503, 6.939], [1.994, 9.895, 4.971], [3.995, 11.298, 0.996], [3.99, 1.407, 2.99], [6.02, 2.794, 2.99], [5.997, 4.232, 1.0], [3.968, 11.276, 4.975], [3.991, 1.407, 6.962], [5.993, 2.817, 6.962], [5.997, 4.232, 4.972], [3.99, 5.648, 1.0], [3.99, 7.07, 2.99], [5.993, 8.473, 2.986], [5.998, 9.895, 0.999], [3.995, 5.642, 4.972], [3.991, 7.07, 6.962], [5.997, 8.48, 6.966], [5.997, 9.895, 4.972], [0.001, 0.022, 8.984], [0.004, 1.407, 10.952], [1.97, 2.801, 10.947], [1.993, 4.232, 8.961], [0.028, 11.299, 12.91], [0.005, 1.407, 14.924], [1.997, 2.824, 14.928], [1.993, 4.232, 12.934], [0.005, 5.656, 8.957], [0.005, 7.07, 10.951], [1.998, 8.497, 10.974], [1.993, 9.895, 8.961], [7.99, 5.649, 12.938], [0.005, 7.071, 14.924], [1.993, 8.503, 14.901], [1.994, 9.895, 12.933], [3.995, 11.298, 8.957], [3.99, 1.407, 10.951], [6.02, 2.794, 10.952], [5.997, 4.232, 8.961], [3.968, 11.276, 12.937], [3.991, 1.407, 14.924], [5.993, 2.817, 14.924], [5.997, 4.232, 12.934], [3.99, 5.648, 8.961], [3.99, 7.07, 10.951], [5.993, 8.473, 10.948], [5.998, 9.895, 8.961], [3.995, 5.642, 12.933], [3.991, 7.07, 14.924], [5.997, 8.48, 14.928], [5.997, 9.895, 12.934], [7.953, 11.249, 16.889], [0.001, 1.291, 19.041], [2.035, 2.772, 18.972], [1.996, 4.235, 16.929], [7.958, 11.255, 20.973], [7.884, 1.407, 22.833], [2.034, 2.773, 22.913], [2.103, 4.351, 20.943], [7.952, 5.707, 16.889], [7.885, 7.18, 18.932], [2.035, 8.534, 18.971], [2.104, 9.886, 16.819], [7.953, 5.707, 20.976], [0.001, 7.293, 22.947], [2.031, 8.535, 22.916], [1.998, 9.998, 21.057], [4.028, 11.243, 16.895], [3.997, 1.179, 18.933], [5.957, 2.774, 18.971], [5.991, 4.12, 16.821], [4.027, 11.249, 20.972], [4.109, 1.294, 22.947], [5.96, 2.773, 22.917], [5.879, 4.235, 21.056], [4.03, 5.708, 16.89], [4.109, 7.064, 19.041], [5.96, 8.523, 18.966], [5.879, 9.773, 16.927], [4.027, 5.703, 20.973], [3.997, 7.176, 22.834], [5.962, 8.529, 22.918], [5.991, 9.885, 20.943], [7.953, 11.249, 24.918], [0.001, 1.291, 27.069], [2.035, 2.772, 27.0], [1.996, 4.235, 24.958], [7.958, 11.255, 29.001], [7.884, 1.407, 30.861], [2.034, 2.773, 30.942], [2.103, 4.351, 28.971], [7.952, 5.707, 24.918], [7.885, 7.18, 26.961], [2.035, 8.534, 27.0], [2.104, 9.886, 24.848], [7.953, 5.707, 29.005], [0.001, 7.293, 30.976], [2.031, 8.535, 30.945], [1.998, 9.998, 29.085], [4.028, 11.243, 24.923], [3.997, 1.179, 26.962], [5.957, 2.774, 27.0], [5.991, 4.12, 24.849], [4.027, 11.249, 29.0], [4.109, 1.294, 30.975], [5.96, 2.773, 30.946], [5.879, 4.235, 29.085], [4.03, 5.708, 24.919], [4.109, 7.064, 27.07], [5.96, 8.523, 26.995], [5.879, 9.773, 24.955], [4.027, 5.703, 29.002], [3.997, 7.176, 30.862], [5.962, 8.529, 30.946], [5.991, 9.885, 28.972]]}, "superlattice_after_relaxing": {"cell_A": [[7.99, 0.0, 0.0], [0.0, 11.3, 0.0], [0.0, 0.0, 31.98]], "symbols": ["Ge", "Si", "Ge", "Ge", "Ge", "Ge", "Ge", "Ge", "Ge", "Ge", "Ge", "Ge", "Ge", "Ge", "Ge", "Si", "Ge", "Ge", "Ge", "Ge", "Ge", "Ge", "Ge", "Ge", "Ge", "Ge", "Ge", "Ge", "Ge", "Ge", "Ge", "Ge", "Ge", "Si", "Ge", "Ge", "Ge", "Ge", "Ge", "Ge", "Ge", "Ge", "Ge", "Ge", "Ge", "Ge", "Ge", "Si", "Ge", "Ge", "Ge", "Ge", "Ge", "Ge", "Ge", "Ge", "Ge", "Ge", "Ge", "Ge", "Ge", "Ge", "Ge", "Ge", "In", "P", "In", "P", "Al", "P", "In", "P", "In", "P", "In", "P", "In", "P", "Al", "P", "Al", "P", "In", "P", "Al", "P", "Al", "P", "In", "P", "Al", "P", "Al", "P", "Al", "P", "In", "P", "In", "P", "Al", "P", "In", "P", "In", "P", "In", "P", "In", "P", "Al", "P", "Al", "P", "In", "P", "Al", "P", "Al", "P", "In", "P", "Al", "P", "Al", "P", "Al", "P"], "positions_A": [[-0.017, 0.072, 0.997], [0.001, 1.546, 2.924], [1.965, 2.949, 2.984], [1.989, 4.366, 1.004], [0.03, 11.438, 4.891], [0.005, 1.543, 6.913], [1.998, 2.958, 6.967], [1.992, 4.36, 4.976], [-0.024, 5.755, 1.009], [-0.001, 7.217, 2.971], [1.997, 8.646, 2.997], [1.997, 9.955, 0.935], [7.991, 5.781, 4.945], [0.004, 7.215, 6.922], [1.995, 8.646, 6.919], [1.994, 10.034, 4.953], [4.01, 11.35, 0.975], [3.993, 1.557, 2.921], [6.024, 2.945, 2.959], [5.999, 4.277, 0.903], [3.965, 11.42, 4.921], [3.991, 1.541, 6.926], [5.993, 2.952, 6.943], [5.998, 4.363, 4.951], [4.016, 5.739, 0.981], [3.996, 7.218, 2.943], [5.993, 8.621, 2.975], [5.992, 9.927, 0.921], [3.994, 5.772, 4.919], [3.991, 7.21, 6.907], [5.996, 8.625, 6.95], [5.996, 10.041, 4.955], [0.0, 0.16, 8.936], [0.004, 1.552, 10.894], [1.968, 2.945, 10.941], [1.994, 4.377, 8.953], [0.031, 11.45, 12.84], [0.001, 1.504, 14.867], [2.025, 2.869, 14.895], [1.999, 4.367, 12.943], [0.004, 5.798, 8.911], [0.006, 7.2, 10.906], [1.997, 8.63, 10.958], [1.993, 10.034, 8.944], [7.993, 5.792, 12.895], [0.01, 7.21, 14.867], [2.013, 8.61, 14.823], [1.999, 10.06, 12.898], [3.996, 11.438, 8.932], [3.992, 1.557, 10.926], [6.024, 2.94, 10.939], [5.998, 4.374, 8.94], [3.967, 11.437, 12.916], [4.0, 1.416, 15.002], [5.97, 2.863, 14.872], [5.993, 4.376, 12.935], [3.993, 5.792, 8.906], [3.991, 7.207, 10.894], [5.995, 8.608, 10.958], [5.998, 10.03, 8.959], [3.994, 5.78, 12.865], [3.988, 7.18, 14.85], [5.98, 8.579, 14.901], [5.995, 10.062, 12.939], [7.961, 11.217, 16.923], [0.001, 1.162, 19.126], [2.035, 2.625, 18.966], [2.001, 4.079, 16.896], [7.958, 11.114, 21.037], [7.883, 1.273, 22.888], [2.033, 2.643, 22.908], [2.102, 4.222, 20.931], [7.978, 5.606, 16.89], [7.888, 7.042, 18.964], [2.034, 8.393, 18.988], [2.087, 9.803, 16.852], [7.951, 5.574, 21.01], [-0.0, 7.152, 22.987], [2.027, 8.397, 22.944], [1.996, 9.855, 21.084], [4.014, 11.165, 16.96], [3.995, 1.037, 19.018], [5.956, 2.629, 19.005], [5.99, 4.05, 16.892], [4.026, 11.101, 21.034], [4.107, 1.164, 22.986], [5.96, 2.641, 22.94], [5.875, 4.105, 21.082], [4.009, 5.621, 16.926], [4.108, 6.934, 19.101], [5.964, 8.382, 18.993], [5.895, 9.716, 16.986], [4.024, 5.575, 21.022], [3.995, 7.039, 22.887], [5.963, 8.388, 22.942], [5.993, 9.744, 20.973], [7.954, 11.119, 24.976], [0.002, 1.155, 27.138], [2.037, 2.634, 27.0], [1.995, 4.097, 24.959], [7.96, 11.11, 29.07], [7.896, 1.285, 30.942], [2.012, 2.736, 30.978], [2.103, 4.232, 28.946], [7.953, 5.572, 24.96], [7.885, 7.053, 27.002], [2.035, 8.402, 27.011], [2.102, 9.755, 24.867], [7.955, 5.568, 29.04], [-0.002, 7.114, 31.059], [2.016, 8.408, 30.991], [1.998, 9.843, 29.109], [4.026, 11.107, 24.949], [3.995, 1.036, 26.984], [5.956, 2.634, 27.003], [5.99, 3.988, 24.868], [4.024, 11.104, 29.016], [4.089, 1.257, 30.917], [5.977, 2.701, 30.959], [5.883, 4.107, 29.067], [4.027, 5.573, 24.971], [4.112, 6.94, 27.121], [5.963, 8.393, 26.993], [5.88, 9.643, 24.966], [4.027, 5.571, 29.05], [3.999, 7.027, 30.958], [5.977, 8.412, 30.94], [5.993, 9.741, 28.96]]}, "run_times": ["r²SCAN+rVV10 relaxation of a strained layer in VASP, 2 runs (32 atoms): 1,144 to 1,799 s each on 16 vCPUs (AMD EPYC, Intel Xeon).", "r²SCAN and HSE06 levels of a strained layer in VASP, 2 runs (32 atoms): 879 to 3,511 s each on 16 vCPUs (Intel Xeon).", "r²SCAN levels of a strained layer, without and with spin–orbit coupling, in VASP, 2 runs (32 atoms): 493 to 944 s each on 16 vCPUs (AMD EPYC, Intel Xeon).", "r²SCAN relaxation of the superlattice in VASP (128 atoms): 2,518 s on 60 vCPUs (AMD EPYC)."]}